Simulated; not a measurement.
{"formula": "Na8As2S", "space_group": "C2/m", "property": "orbital make-up of the electronic states", "method": {"name": "r²SCAN, with Löwdin's projections of the states", "program": "our DFT code", "known_error": "In our tests on 61 crystals, our DFT code and VASP agreed within 0.05 eV on a centre and 1 point on a share nine times in ten, but another choice of orbitals often changes a share by 10 to 60% of itself, and typically moves a centre by 0.1 eV, or by 0.3 for an early metal's d and 0.7 for a metal's p."}, "notes": ["Our DFT code projects the states on free atoms' orbitals, made orthogonal by Löwdin's method, and our own script averages over energy, so counts and shares are approximate.", "A shell's centre is the mean energy of the middle 80% of its filled states, over all its element's atoms, and its marks are the means around their 10% and 90% points. Its count includes its share of the bonds, so a formally empty shell has one too.", "Energies are from the valence-band top, and states are counted down to −17 eV. A shell may have gaps between its marks, so its centre is a mean and needn't be a level. Weight in a distant band can pull a mark far out, and the centre too.", "The shares of the highest filled and the lowest empty state are means over any states that are degenerate with them. Those within 0.3 eV can differ, since a flatter band nearby can outweigh that state."], "caution": "Some of these results are doubtful; see the notes after them.", "values": {"filled_shells": {"As 4s": {"electrons_per_atom": 1.8, "centre_eV": -9.04, "lower_mark_eV": -9.2, "upper_mark_eV": -8.5}, "As 4p": {"electrons_per_atom": 4.8, "centre_eV": -0.86, "lower_mark_eV": -1.7, "upper_mark_eV": -0.3}, "S 3p": {"electrons_per_atom": 5.4, "centre_eV": -2.56, "lower_mark_eV": -2.9, "upper_mark_eV": -1.5}}, "shares_within_0.3_eV_of_the_valence_band_top_percent": {"As 4p": 93, "S 3p": 1, "the rest": 5}, "shares_within_0.3_eV_of_the_conduction_band_bottom_percent": {"As 4s": 20, "As 4p": 10, "S 3p": 2, "the rest": 68}, "shares_of_the_highest_filled_state_percent": {"As 4p": 98, "the rest": 2}, "shares_of_the_lowest_empty_state_percent": {"As 4s": 23, "the rest": 77}}, "structure": {"cell": {"a": 17.136, "b": 4.896, "c": 6.736, "beta": 112.5}, "sites": [["Na", "4i", 0.0998, 0, 0.4275], ["Na", "4i", 0.1621, 0, 0.9468], ["Na", "4i", 0.2832, 0, 0.6976], ["Na", "4i", 0.4857, 0, 0.2274], ["As", "4i", 0.3338, 0, 0.3268], ["S", "2a", 0, 0, 0]], "relaxed_in": "r²SCAN", "starting_structure": "a calculated one from the Alexandria database"}, "ground_state": {"method": "r²SCAN", "program": "our DFT code", "energy_above_hull_meV_per_atom": 36, "magnetic_order": "none"}, "notes_on_the_results": {"notes": ["The rest of the states lies in shells that aren't named, such as most elements' outer s, or in no orbital, as between the atoms. At the conduction-band bottom it is so large that the named shells are a poor description. Most metals' empty p shells aren't projected on, so their neighbours' counts and shares take in part of that weight.", "The remaining notes are on the crystal's structure and ground state.", "At its size, the gap in r²SCAN is typically 20 to 40% too narrow, by our tests, and can be under half the real one."]}, "run_times": {"this_property": ["Our DFT code, r²SCAN single point with density of states (11 atoms, 180 k-points, 1,296-point k-mesh for the density of states): 43 s on 16 vCPUs (Intel Xeon)."]}}